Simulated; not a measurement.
{"film": "amorphous In–Zn oxide (In:Zn = 5:1)", "defect": "one added H", "method": "Plane-wave PAW DFT in VASP 6.6.1, with the potentials In_d, Ga_d_GW, Zn, O and H, at 450 eV, in a periodic amorphous cell of about 72 metal atoms, made self-consistent at the one k-point (¼, ¼, ¼). Each run begins with a rough one in PBEsol, which in a charged cell gives a BRMIX warning, as it starts from neutral atoms. Every run is a single point at a structure that r²SCAN relaxed in our DFT code, in a cell that a learned potential had quenched. A defect's structure is a minimum from a search about one site. It needn't be the lowest there, nor its charge the stable one. The cell has one defect for about 100 O, and a uniform background cancels any charge. Its O are matched to the perfect film's by the least movement, which also names any vacant site, and a distance from the defect is from the nearest of that site and its H. r²SCAN and LAK are meta-GGAs, and HSE06 is a screened hybrid. A quadrupole coupling, as NMR sees it, is C_Q = eQV_zz/h, where V_zz is the largest principal value in size of the electric field gradient at the nucleus, with the atoms at rest and no spin. η is that tensor's asymmetry, from 0 to 1, and near 1 the sign of C_Q means little. Q is 2.85783 for ²H, −25.58 for ¹⁷O, 772 for ¹¹⁵In, 107 for ⁷¹Ga and 122 for ⁶⁷Zn, in mb (Pyykkö, Mol. Phys. 116, 1328, 2018), the last good to 8%. The cores are frozen, so their polarisation is left out. The atoms described are any H, any hydroxyl's O, the nearest metal to any H on metal and, where electrons are trapped, the nearby metal or pair of metals whose spheres gain most s electrons in r²SCAN. Beside an H, those must also match the metals that hold the electrons in our DFT code. If that leaves no O or no metal, the most changed one is added, which is that within 4 Å whose 1s level the defect moves most, up or down. In, Ga and Zn count as bonded to O within 2.65, 2.35 and 2.5 Å, and to H within 2.45, 2.2 and 2.25, and H to O within 1.3.", "film's_making": "The film is modelled by 7 cubic, periodic and stoichiometric cells of 174 atoms, with no surface and no hydrogen of their own. A learned potential cooled each from a melt, at 30 K/ps from 1,900 to 700 K, at no pressure. Most compositions were cooled more slowly, but those like this one then tend to crystallise. 1 more of this film's cells was dropped for beginning to crystallise. r²SCAN relaxed the cells to zero pressure, though a cube keeps a shear stress of about 1 GPa, and aged them: it put a vacancy (neutral, and +2) or a proton at each O, or a hydride beside each metal atom, relaxed, undid that and relaxed again, and kept any form that was over 0.04 eV lower with no O–O or metal–metal bond. A wider search can still find lower ones. A sputtered or ALD film isn't made so, and its structure may differ.", "known_errors": "Against PySCF's r²SCAN with all electrons in 11 small molecules, the gradients at In, Ga and Zn were on average 10 to 12% too small with the usual potentials, and 2 to 4% with semicore ones, which free the next s and p shells. With either they were about 4% too small at O, and 3% too large at H. In four cells of amorphous InGaZnO₄, semicore potentials raised In's by 10%, Ga's by 9% and Zn's by 4%. No value here is corrected for that. In five defects' cells with the usual potentials, a cutoff of 600 eV or four k-points moved an element's in r²SCAN by under 1% on average. No larger cell was tried, and no second code has repeated a film.", "lab_check": "Against seven measured couplings of Zn, Ga and O in crystalline oxides and hydroxides, r²SCAN's median miss was 20%, which misses our bar of 15%, LAK's 20% and HSE06's 18%. r²SCAN's were 20 to 26% too small at three Ga, 43% at the one Zn, and up to 17% too large at three O. With semicore potentials, which we tried afterwards, its median miss was 18%. We found none at In or H, or in a film.", "series": "Quadrupole couplings: added H atoms in amorphous In–Zn oxide (In:Zn = 5:1)", "cell": {"name": "cell 2, site 84", "atoms_with_no_defect": "In60 Zn12 O102", "side_Å": 13.31, "film's_density_g/cm³": 6.63}, "charge": "+1", "hydrogen_is": "a hydroxyl", "atoms_within_4_Å_of_the_defect_or_described_below,_by_their_numbers_in_this_cell,_xyz_in_Å": "H 174: 0.00 0.00 0.00; O 113: 0.52 0.31 -0.80; O 87: -0.72 -0.69 1.35; In 34: 2.40 -0.62 -0.38; In 46: 0.05 2.48 -0.93; In 14: -1.85 -1.98 0.15; O 92: -1.94 2.00 0.04; O 127: 2.31 0.40 1.56; In 16: -0.40 -0.42 -2.82; O 149: 1.50 -2.34 0.80; O 150: -1.10 -2.12 -1.80; In 36: -2.25 0.65 1.86; In 25: 0.94 -1.35 2.55; O 162: -1.29 1.41 -2.52; In 39: 1.00 1.93 2.45; O 84: -3.34 -0.43 0.19; O 155: 1.06 3.19 0.79; O 91: -1.03 2.31 2.65; In 58: -3.26 1.04 -1.40; O 130: 1.47 -0.79 -3.43; O 125: 3.71 0.69 -1.20", "nuclei": [{"nucleus": "²H of atom 174", "is": "a hydroxyl's H", "neighbours_(and_how_many_O_each_metal_has)": "nearest O at 1.001 and 1.68 Å; its O has In at 2.14 Å (5 O), In at 2.22 Å (6 O), In at 2.33 Å (5 O)", "C_Q_MHz": {"r²SCAN": 0.19, "LAK": 0.188, "HSE06": 0.19}, "η": {"r²SCAN": 0.02, "LAK": 0.02, "HSE06": 0.02}}, {"nucleus": "¹⁷O of atom 113", "is": "a hydroxyl's O", "neighbours_(and_how_many_O_each_metal_has)": "In at 2.14 Å (5 O), In at 2.22 Å (6 O), In at 2.33 Å (5 O); H at 1.001 Å", "from_the_defect_Å": 1.0, "in_the_perfect_film": "In at 2.07 Å (5 O), In at 2.07 Å (5 O), In at 2.14 Å (5 O)", "moved_from_there_Å": 0.25, "in_the_perfect_film_in_r²SCAN": {"C_Q_MHz": 4.2, "η": 0.72}, "C_Q_MHz": {"r²SCAN": -4.22, "LAK": -4.59, "HSE06": -4.18}, "η": {"r²SCAN": 0.69, "LAK": 0.6, "HSE06": 0.73}}, {"nucleus": "¹¹⁵In of atom 16", "is": "the most changed metal within 4 Å", "neighbours": "O at 2.00, 2.06, 2.10, 2.18 and 2.33 Å; nearest metal In at 3.24 Å", "from_the_defect_Å": 2.87, "in_the_perfect_film": "O at 2.00, 2.06, 2.11, 2.14 and 2.24 Å; nearest metal In at 3.25 Å", "moved_from_there_Å": 0.03, "in_the_perfect_film_in_r²SCAN": {"C_Q_MHz": -216, "η": 0.49}, "C_Q_MHz": {"r²SCAN": -224, "LAK": -223, "HSE06": -239}, "η": {"r²SCAN": 0.87, "LAK": 0.88, "HSE06": 0.87}}], "other_atoms_within_4_Å": {"columns": "the atom (and its neighbours), its distance from the defect in Å, C_Q in MHz in the perfect film in r²SCAN, the same here in r²SCAN, LAK and HSE06, and η here in r²SCAN", "rows": ["O 87 (In3, was In4) 1.68 2.71 2.75 2.49 2.98 0.81", "In 34 (5 O) 2.50 202 323 319 341 0.05", "In 46 (6 O, was 5 O) 2.65 -220 173 170 183 0.69", "In 14 (5 O) 2.72 287 237 234 252 0.72", "O 92 (In4) 2.79 -1.43 1.71 1.58 1.86 0.92", "O 127 (In4) 2.82 3.28 3.56 3.30 3.77 0.18", "O 149 (In4) 2.89 2.60 3.28 2.98 3.55 0.57", "O 150 (In4) 2.99 2.41 2.28 2.18 2.38 0.69", "In 36 (6 O) 3.00 -144 166 164 175 0.67", "In 25 (6 O) 3.03 244 216 216 226 0.55", "O 162 (In4) 3.16 -2.41 -3.39 3.17 -3.58 0.94", "In 39 (5 O) 3.27 380 365 360 383 0.22", "O 84 (In4) 3.37 -1.76 -1.89 -1.82 -1.96 0.87", "O 155 (In3) 3.46 4.24 4.79 4.47 5.05 0.12", "O 91 (In3Zn) 3.66 3.43 3.30 3.13 3.45 0.64", "In 58 (6 O) 3.70 142 210 211 220 0.35", "O 130 (In3) 3.81 4.41 4.04 3.71 4.30 0.34", "O 125 (In2Zn) 3.96 -3.68 4.16 -3.77 4.46 0.98"]}, "run_times": ["r²SCAN ground state, with core levels and field gradients, in VASP, 2 runs (174 to 175 atoms): 466 to 627 s each on 16 vCPUs (AMD EPYC, Intel Xeon).", "LAK ground state, with core levels and field gradients, in VASP (175 atoms): 989 s on 16 vCPUs (Intel Xeon).", "HSE06 ground state, with core levels and field gradients, in VASP (175 atoms): 2,285 s on 16 vCPUs (Intel Xeon)."]}